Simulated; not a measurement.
{"formula": "SrP2O6", "space_group": "P2_1/c", "property": "Raman spectrum", "method": {"name": "harmonic modes at Γ, from force constants, Born charges and Raman tensors by perturbation theory in r²SCAN, with Placzek's formula for a powder's areas at 532 nm and 300 K, off resonance", "program": "The DFT code, with our own scripts for the modes, their symmetries and their areas", "known_error": "In our tests on 40 insulators, half of 110 measured Raman lines were met within 1.4%, and nine in ten within 7%; the line of largest area was the one that is measured strongest in 8 of 10 crystals (whose spectra we took from memory), and no efficiency was set against a measured one."}, "notes": ["Strongest means of largest area. Widths aren't calculated, and a narrow line may stand taller.", "Only a few kinds of bond are examined in naming a mode's motion, so it may also stretch others.", "The remaining notes are on the crystal's structure and ground state.", "The gap in r²SCAN is typically 20 to 30% too narrow, by our tests."], "caution": "Some of these results are doubtful; see the notes after them.", "structure": {"cell": {"a": 4.505, "b": 10.923, "c": 10.41, "beta": 91.67}, "sites": [["Sr", "4e", 0.0294, 0.1926, 0.0138], ["P", "4e", 0.0698, 0.5125, 0.7834], ["P", "4e", 0.4358, 0.6519, 0.2071], ["O", "4e", 0.0175, 0.121, 0.6431], ["O", "4e", 0.0411, 0.5141, 0.6398], ["O", "4e", 0.1012, 0.6109, 0.1693], ["O", "4e", 0.395, 0.0279, 0.3306], ["O", "4e", 0.4695, 0.6732, 0.348], ["O", "4e", 0.4985, 0.2485, 0.8858]], "relaxed_in": "r²SCAN", "starting_structure": "a calculated one from the Materials Project"}, "values": {"lines_allowed_by_symmetry": 54, "strongest_line_cm-1": 695, "strongest_line_percent_of_area": 24, "strongest_line_efficiency_1e-9_per_cm_per_sr": 37, "total_efficiency_1e-9_per_cm_per_sr": 160, "lines": [{"frequency_cm-1": 48, "symmetry": "Ag", "area_percent_of_strongest": null, "kinetic_energy_and_motion": "Sr 46%, O 32%, P 22%"}, {"frequency_cm-1": 63, "symmetry": "Bg", "area_percent_of_strongest": 2, "kinetic_energy_and_motion": "O 57%, P 39%"}, {"frequency_cm-1": 70, "symmetry": "Ag", "area_percent_of_strongest": 4, "kinetic_energy_and_motion": "O 56%, P 26%, Sr 18%"}, {"frequency_cm-1": 75, "symmetry": "Bg", "area_percent_of_strongest": "<1", "kinetic_energy_and_motion": "O 51%, Sr 30%, P 19%"}, {"frequency_cm-1": 78, "symmetry": "Ag", "area_percent_of_strongest": 3, "kinetic_energy_and_motion": "O 44%, Sr 33%, P 23%"}, {"frequency_cm-1": 82, "symmetry": "Bg", "area_percent_of_strongest": "<1", "kinetic_energy_and_motion": "Sr 62%, O 21%, P 17%"}, {"frequency_cm-1": 90, "symmetry": "Bg", "area_percent_of_strongest": 3, "kinetic_energy_and_motion": "Sr 57%, O 36%"}, {"frequency_cm-1": 97, "symmetry": "Ag", "area_percent_of_strongest": 2, "kinetic_energy_and_motion": "Sr 43%, O 41%, P 17%"}, {"frequency_cm-1": 112, "symmetry": "Ag", "area_percent_of_strongest": 1, "kinetic_energy_and_motion": "Sr 50%, O 32%, P 18%"}, {"frequency_cm-1": 134, "symmetry": "Ag", "area_percent_of_strongest": "<1", "kinetic_energy_and_motion": "O 55%, Sr 30%, P 16%"}, {"frequency_cm-1": 144, "symmetry": "Bg", "area_percent_of_strongest": "<1", "kinetic_energy_and_motion": "O 64%, Sr 25%"}, {"frequency_cm-1": 153, "symmetry": "Ag", "area_percent_of_strongest": 7, "kinetic_energy_and_motion": "O 62%, Sr 29%"}, {"frequency_cm-1": 155, "symmetry": "Bg", "area_percent_of_strongest": "<1", "kinetic_energy_and_motion": "O 51%, P 27%, Sr 22%"}, {"frequency_cm-1": 167, "symmetry": "Bg", "area_percent_of_strongest": "<1", "kinetic_energy_and_motion": "O 61%, Sr 32%"}, {"frequency_cm-1": 171, "symmetry": "Bg", "area_percent_of_strongest": 2, "kinetic_energy_and_motion": "O 83%"}, {"frequency_cm-1": 179, "symmetry": "Bg", "area_percent_of_strongest": 2, "kinetic_energy_and_motion": "O 55%, Sr 37%"}, {"frequency_cm-1": 180, "symmetry": "Ag", "area_percent_of_strongest": "<1", "kinetic_energy_and_motion": "O 75%, Sr 23%"}, {"frequency_cm-1": 187, "symmetry": "Ag", "area_percent_of_strongest": 5, "kinetic_energy_and_motion": "O 72%, Sr 22%"}, {"frequency_cm-1": 234, "symmetry": "Ag", "area_percent_of_strongest": 15, "kinetic_energy_and_motion": "O 90%"}, {"frequency_cm-1": 245, "symmetry": "Bg", "area_percent_of_strongest": "<1", "kinetic_energy_and_motion": "O 75%, Sr 16%"}, {"frequency_cm-1": 281, "symmetry": "Ag", "area_percent_of_strongest": "<1", "kinetic_energy_and_motion": "O 89%"}, {"frequency_cm-1": 289, "symmetry": "Ag", "area_percent_of_strongest": 18, "kinetic_energy_and_motion": "O 94%"}, {"frequency_cm-1": 294, "symmetry": "Bg", "area_percent_of_strongest": 19, "kinetic_energy_and_motion": "O 89%"}, {"frequency_cm-1": 298, "symmetry": "Bg", "area_percent_of_strongest": "<1", "kinetic_energy_and_motion": "O 95%"}, {"frequency_cm-1": 385, "symmetry": "Bg", "area_percent_of_strongest": 2, "kinetic_energy_and_motion": "O 83%, P 17%"}, {"frequency_cm-1": 385, "symmetry": "Ag", "area_percent_of_strongest": 18, "kinetic_energy_and_motion": "O 85%"}, {"frequency_cm-1": 399, "symmetry": "Bg", "area_percent_of_strongest": 13, "kinetic_energy_and_motion": "O 81%, P 18%"}, {"frequency_cm-1": 402, "symmetry": "Ag", "area_percent_of_strongest": 21, "kinetic_energy_and_motion": "O 83%, P 17%"}, {"frequency_cm-1": 435, "symmetry": "Ag", "area_percent_of_strongest": "<1", "kinetic_energy_and_motion": "O 75%, P 24%"}, {"frequency_cm-1": 436, "symmetry": "Bg", "area_percent_of_strongest": 4, "kinetic_energy_and_motion": "O 80%, P 20%"}, {"frequency_cm-1": 481, "symmetry": "Ag", "area_percent_of_strongest": "<1", "kinetic_energy_and_motion": "O 83%, P 17%"}, {"frequency_cm-1": 495, "symmetry": "Bg", "area_percent_of_strongest": "<1", "kinetic_energy_and_motion": "O 62%, P 38%"}, {"frequency_cm-1": 500, "symmetry": "Bg", "area_percent_of_strongest": 6, "kinetic_energy_and_motion": "O 84%, P 16%"}, {"frequency_cm-1": 501, "symmetry": "Ag", "area_percent_of_strongest": 4, "kinetic_energy_and_motion": "O 61%, P 38%"}, {"frequency_cm-1": 558, "symmetry": "Bg", "area_percent_of_strongest": 2, "kinetic_energy_and_motion": "O 68%, P 32%"}, {"frequency_cm-1": 563, "symmetry": "Ag", "area_percent_of_strongest": 6, "kinetic_energy_and_motion": "O 66%, P 34%"}, {"frequency_cm-1": 600, "symmetry": "Ag", "area_percent_of_strongest": "<1", "kinetic_energy_and_motion": "O 65%, P 35%"}, {"frequency_cm-1": 609, "symmetry": "Bg", "area_percent_of_strongest": 3, "kinetic_energy_and_motion": "O 62%, P 38%"}, {"frequency_cm-1": 695, "symmetry": "Ag", "area_percent_of_strongest": 100, "kinetic_energy_and_motion": "O 70%, P 30%"}, {"frequency_cm-1": 699, "symmetry": "Bg", "area_percent_of_strongest": "<1", "kinetic_energy_and_motion": "O 73%, P 27%"}, {"frequency_cm-1": 777, "symmetry": "Ag", "area_percent_of_strongest": 6, "kinetic_energy_and_motion": "P 64%, O 36%; stretches P–O"}, {"frequency_cm-1": 788, "symmetry": "Bg", "area_percent_of_strongest": 1, "kinetic_energy_and_motion": "P 62%, O 38%; stretches P–O"}, {"frequency_cm-1": 863, "symmetry": "Ag", "area_percent_of_strongest": 3, "kinetic_energy_and_motion": "O 87%; stretches P–O"}, {"frequency_cm-1": 863, "symmetry": "Bg", "area_percent_of_strongest": "<1", "kinetic_energy_and_motion": "O 87%; stretches P–O"}, {"frequency_cm-1": 1016, "symmetry": "Ag", "area_percent_of_strongest": "<1", "kinetic_energy_and_motion": "O 91%; stretches P–O"}, {"frequency_cm-1": 1028, "symmetry": "Bg", "area_percent_of_strongest": "<1", "kinetic_energy_and_motion": "O 96%; stretches P–O"}, {"frequency_cm-1": 1073, "symmetry": "Ag", "area_percent_of_strongest": 6, "kinetic_energy_and_motion": "O 78%, P 22%; stretches P–O"}, {"frequency_cm-1": 1084, "symmetry": "Bg", "area_percent_of_strongest": 3, "kinetic_energy_and_motion": "O 70%, P 30%; stretches P–O"}, {"frequency_cm-1": 1162, "symmetry": "Bg", "area_percent_of_strongest": "<1", "kinetic_energy_and_motion": "O 69%, P 31%; stretches P–O"}, {"frequency_cm-1": 1163, "symmetry": "Ag", "area_percent_of_strongest": 96, "kinetic_energy_and_motion": "O 70%, P 30%; stretches P–O"}, {"frequency_cm-1": 1240, "symmetry": "Ag", "area_percent_of_strongest": 2, "kinetic_energy_and_motion": "O 54%, P 46%; stretches P–O"}, {"frequency_cm-1": 1261, "symmetry": "Bg", "area_percent_of_strongest": 17, "kinetic_energy_and_motion": "O 56%, P 44%; stretches P–O"}, {"frequency_cm-1": 1290, "symmetry": "Ag", "area_percent_of_strongest": 12, "kinetic_energy_and_motion": "O 56%, P 44%; stretches P–O"}, {"frequency_cm-1": 1352, "symmetry": "Bg", "area_percent_of_strongest": "<1", "kinetic_energy_and_motion": "O 54%, P 46%; stretches P–O"}], "optical_modes_by_where_symmetry_allows_them": {"Raman": "27Ag + 27Bg", "infrared": "26Au + 25Bu"}, "mean_electronic_permittivity": 2.45}, "ground_state": {"method": "r²SCAN", "program": "dft", "energy_above_hull_meV_per_atom": 7, "magnetic_order": "none"}, "notes_on_the_results": {"notes": ["Its lines under 50 cm⁻¹ aren't counted among the strongest, in the shares or in the efficiencies. They lie close to the laser's own line, and their areas go nearly as the inverse square of an unsure frequency. As calculated, and in percent of the strongest line above 50 cm⁻¹, the area is 1 at 48 cm⁻¹.", "The line at 1163 cm⁻¹ is 96% as strong as the strongest, so a small error could make them change places.", "In the vibration at 695 cm⁻¹, with the largest move of an atom taken as 0.1 Å, the first-order changes of length include +0.01 to +0.09 Å for P–O (1.47 to 1.63 Å long, and changing most at 1.63) and −0.09 to −0.01 Å for Sr–O (2.44 to 2.92 Å long, and changing most at 2.92).", "For the three strongest lines above 50 cm⁻¹, the sites with at least 15% of the kinetic energy are: O3 (31%), O4 (17%) and P1 (17%) in the Ag line at 695 cm⁻¹; O2 (28%), O6 (18%) and P1 (17%) in the Ag line at 1163 cm⁻¹; O2 (29%) and O6 (23%) in the Ag line at 402 cm⁻¹. An element's sites are numbered in the structure's order.", "A separate calculation of its harmonic spectrum, by frozen waves, found no imaginary mode at its own wavevectors.", "The remaining notes are on the crystal's structure and ground state.", "The crystal lies 7 meV per atom above another structure of this formula, a measured one (COD 8104077) in space group P2_1/c too but with its atoms arranged differently."]}, "run_times": {"this_property": ["r²SCAN DFPT Γ-point phonons, permittivity and Born charges with their ground state (36 atoms, 20 k-points, further k-points of its own for the field's response): 71 s on 16 vCPUs (Intel Xeon).", "r²SCAN DFPT Raman tensors and χ⁽²⁾ with their ground state (36 atoms, 6 k-points, 20-point k-mesh for the density and further k-points of its own for the field's response): 80 s on 16 vCPUs (Intel Xeon).", "Together these used 40 vCPU-minutes."]}}